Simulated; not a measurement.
{"material": "amorphous La₀.₇Si₀.₃O₁.₂N₀.₃ on GaN", "family": "amorphous insulators on GaN and silicon carbide", "design": {"channel": "GaN", "host": "La", "guest": "Si", "share": 0.3, "nitrogen": 0.2}, "what": "one periodic stack of amorphous La₀.₇Si₀.₃O₁.₂N₀.₃ and GaN(0001), with two interfaces", "formula": "Ga120La28H18N134O54Si12", "method": "Quenched from the melt with the learned potential PET-MAD, and partly relaxed in r²SCAN with the channel's inner planes held. The barriers use this stack's line-up, HSE06 edges for the channel, and dielectric-dependent PBE0 edges for the vibrating glass. The channel is two mirrored halves, whose backs are capped with hydrogen and face each other across a gap.", "check_against_measurements": {"summary": "Barriers for holes were compared with 18 photoemission values from three groups, mostly of simple oxides on GaN. A change of insulator within one group's values was 0.63 eV off, against 1.03 eV for predicting no change, but among the metal oxides alone it was hardly better than predicting no change. Barriers for electrons failed the same check (1.6 eV off, no better than no change), and oxynitrides, the interface's own dipole and the other properties are unchecked.", "properties": {"barrier for holes": {"bar": "missed, with an error in a change of 0.63 eV, where 0.5 was allowed and predicting no change gives 1.03", "least_change_taken_as_resolved": "0.65 eV"}}, "failed": {"barrier for electrons": "an error in a change of 1.63 eV, against a bar of 0.50 and 1.60 for predicting no change"}}, "known_limit": "Against 12 measured cases on GaN and SiC, ten of this method's conduction edges were within about 0.8 eV, as often high as low. MgO's was about 3 eV too low, and that of an oxide of Al and Ti 1.5 eV too high. So a change in the barrier for electrons between insulators was no better than predicting none.", "caveats": ["By our own rule, a cell is partly crystallised if its cations' strongest Bragg peak is over half a perfect crystal's. Glassy ones have 0.15 to 0.4 of it, and some lie between.", "The hybrid's gaps of these glasses can miss those of real films by about 2 eV either way. Silica's is 9.9 eV against a measured 8.9 (Afanas'ev and Stesmans, 2000), and MgO's barriers on GaN are 2.3 eV for holes and 0.1 for electrons, against a measured 1.2 and 2.8 (Supardan and colleagues, 2019)."], "against_photoemission": "This very pair wasn't compared. In the check's La₂O₃ on GaN, the barrier for holes is 0.97 eV below one group's measured value. Nitrogen moves the valence edge, and this design may miss by another amount.", "quench_ps": 13.8, "partly_crystallised": false, "strongest_bragg_peak_of_the_cations": 0.256, "barriers_ev": {"electrons": 2.317, "holes": -0.815}, "r2scan_gap_at_one_k_point_ev": 0.991, "largest_force_left_ev_angstrom": 0.037, "structure_from_learned_potential": {"lattice_angstrom": [[9.567, 5.524, 0.0], [-9.567, 5.524, 0.0], [0.0, 0.0, 46.434]], "sites_fractional": [["Ga", 0.0061, 0.5063, 0.603], ["Ga", 0.1662, 0.8374, 0.6058], ["Ga", 0.0012, 0.9995, 0.606], ["Ga", 0.1652, 0.3315, 0.6044], ["Ga", 0.332, 0.6689, 0.6026], ["Ga", 0.3398, 0.1702, 0.6041], ["Ga", 0.498, 0.5059, 0.6049], ["Ga", 0.6681, 0.8402, 0.6023], ["Ga", 0.4954, 0.0002, 0.602], ["Ga", 0.6691, 0.3344, 0.5939], ["Ga", 0.8269, 0.6597, 0.6061], ["Ga", 0.8353, 0.1693, 0.6054], ["N", 0.1682, 0.6723, 0.5891], ["N", 0.3316, 0.0021, 0.5899], ["N", 0.1697, 0.1659, 0.591], ["N", 0.3307, 0.5001, 0.5906], ["N", 0.4987, 0.8347, 0.5893], ["N", 0.5038, 0.3409, 0.59], ["N", 0.6661, 0.6704, 0.5911], ["N", 0.8379, 0.0055, 0.5908], ["N", 0.6678, 0.166, 0.5894], ["N", 0.8372, 0.5015, 0.5896], ["N", 0.9946, 0.8289, 0.5917], ["N", 0.9983, 0.3346, 0.5911], ["Ga", 0.1674, 0.6683, 0.5478], ["Ga", 0.332, 0.9995, 0.548], ["Ga", 0.1664, 0.1659, 0.5487], ["Ga", 0.3326, 0.4998, 0.5483], ["Ga", 0.4994, 0.8328, 0.5475], ["Ga", 0.4975, 0.3341, 0.5471], ["Ga", 0.667, 0.6671, 0.5486], ["Ga", 0.835, 0.001, 0.5484], ["Ga", 0.6673, 0.1641, 0.5468], ["Ga", 0.8368, 0.5034, 0.5469], ["Ga", 0.9997, 0.833, 0.5493], ["Ga", 0.9998, 0.3332, 0.5485], ["N", 0.0, 0.5, 0.5345], ["N", 0.1667, 0.8333, 0.5345], ["N", 0.0, 0.0, 0.5345], ["N", 0.1667, 0.3333, 0.5345], ["N", 0.3333, 0.6667, 0.5345], ["N", 0.3333, 0.1667, 0.5345], ["N", 0.5, 0.5, 0.5345], ["N", 0.6667, 0.8333, 0.5345], ["N", 0.5, 0.0, 0.5345], ["N", 0.6667, 0.3333, 0.5345], ["N", 0.8333, 0.6667, 0.5345], ["N", 0.8333, 0.1667, 0.5345], ["Ga", 0.0, 0.5, 0.4924], ["Ga", 0.1667, 0.8333, 0.4924], ["Ga", 0.0, 0.0, 0.4924], ["Ga", 0.1667, 0.3333, 0.4924], ["Ga", 0.3333, 0.6667, 0.4924], ["Ga", 0.3333, 0.1667, 0.4924], ["Ga", 0.5, 0.5, 0.4924], ["Ga", 0.6667, 0.8333, 0.4924], ["Ga", 0.5, 0.0, 0.4924], ["Ga", 0.6667, 0.3333, 0.4924], ["Ga", 0.8333, 0.6667, 0.4924], ["Ga", 0.8333, 0.1667, 0.4924], ["N", 0.1667, 0.6667, 0.4786], ["N", 0.3333, 1.0, 0.4786], ["N", 0.1667, 0.1667, 0.4786], ["N", 0.3333, 0.5, 0.4786], ["N", 0.5, 0.8333, 0.4786], ["N", 0.5, 0.3333, 0.4786], ["N", 0.6667, 0.6667, 0.4786], ["N", 0.8333, 1.0, 0.4786], ["N", 0.6667, 0.1667, 0.4786], ["N", 0.8333, 0.5, 0.4786], ["N", 0.0, 0.8333, 0.4786], ["N", 1.0, 0.3333, 0.4786], ["Ga", 0.1667, 0.6667, 0.4364], ["Ga", 0.3333, 1.0, 0.4364], ["Ga", 0.1667, 0.1667, 0.4364], ["Ga", 0.3333, 0.5, 0.4364], ["Ga", 0.5, 0.8333, 0.4364], ["Ga", 0.5, 0.3333, 0.4364], ["Ga", 0.6667, 0.6667, 0.4364], ["Ga", 0.8333, 1.0, 0.4364], ["Ga", 0.6667, 0.1667, 0.4364], ["Ga", 0.8333, 0.5, 0.4364], ["Ga", 0.0, 0.8333, 0.4364], ["Ga", 1.0, 0.3333, 0.4364], ["N", 0.0, 0.5, 0.4227], ["N", 0.1667, 0.8333, 0.4227], ["N", 0.0, 0.0, 0.4227], ["N", 0.1667, 0.3333, 0.4227], ["N", 0.3333, 0.6667, 0.4227], ["N", 0.3333, 0.1667, 0.4227], ["N", 0.5, 0.5, 0.4227], ["N", 0.6667, 0.8333, 0.4227], ["N", 0.5, 0.0, 0.4227], ["N", 0.6667, 0.3333, 0.4227], ["N", 0.8333, 0.6667, 0.4227], ["N", 0.8333, 0.1667, 0.4227], ["Ga", 0.0, 0.5, 0.3805], ["Ga", 0.1667, 0.8333, 0.3805], ["Ga", 0.0, 0.0, 0.3805], ["Ga", 0.1667, 0.3333, 0.3805], ["Ga", 0.3333, 0.6667, 0.3805], ["Ga", 0.3333, 0.1667, 0.3805], ["Ga", 0.5, 0.5, 0.3805], ["Ga", 0.6667, 0.8333, 0.3805], ["Ga", 0.5, 0.0, 0.3805], ["Ga", 0.6667, 0.3333, 0.3805], ["Ga", 0.8333, 0.6667, 0.3805], ["Ga", 0.8333, 0.1667, 0.3805], ["N", 0.1667, 0.6667, 0.3667], ["N", 0.3333, 1.0, 0.3667], ["N", 0.1667, 0.1667, 0.3667], ["N", 0.3333, 0.5, 0.3667], ["N", 0.5, 0.8333, 0.3667], ["N", 0.5, 0.3333, 0.3667], ["N", 0.6667, 0.6667, 0.3667], ["N", 0.8333, 1.0, 0.3667], ["N", 0.6667, 0.1667, 0.3667], ["N", 0.8333, 0.5, 0.3667], ["N", 0.0, 0.8333, 0.3667], ["N", 1.0, 0.3333, 0.3667], ["H", 0.3333, 1.0, 0.3448], ["H", 0.1667, 0.1667, 0.3448], ["H", 0.3333, 0.5, 0.3448], ["H", 0.5, 0.8333, 0.3448], ["H", 0.6667, 0.6667, 0.3448], ["H", 0.6667, 0.1667, 0.3448], ["H", 0.8333, 0.5, 0.3448], ["H", 0.0, 0.8333, 0.3448], ["H", 1.0, 0.3333, 0.3448], ["Ga", 0.9951, 0.4986, 0.0008], ["Ga", 0.1764, 0.8337, 0.9999], ["Ga", 0.9992, 0.995, 0.999], ["Ga", 0.1694, 0.3248, 0.9973], ["Ga", 0.3333, 0.6569, 0.9984], ["Ga", 0.3345, 0.1577, 0.0011], ["Ga", 0.4975, 0.4911, 0.0018], ["Ga", 0.6652, 0.8246, 0.0014], ["Ga", 0.5048, 0.997, 0.0068], ["Ga", 0.6651, 0.3277, 0.0], ["Ga", 0.8333, 0.6632, 0.0026], ["Ga", 0.8294, 0.1594, 0.9992], ["N", 0.1676, 0.6612, 0.0121], ["N", 0.3345, 0.9952, 0.0166], ["N", 0.1671, 0.1606, 0.0135], ["N", 0.3316, 0.4928, 0.0139], ["N", 0.4976, 0.8217, 0.0143], ["N", 0.4993, 0.3274, 0.0147], ["N", 0.6656, 0.6595, 0.0147], ["N", 0.8307, 0.9937, 0.0135], ["N", 0.6724, 0.1689, 0.0155], ["N", 0.8304, 0.496, 0.0147], ["N", 0.0038, 0.8282, 0.0127], ["N", 0.0009, 0.3305, 0.0111], ["Ga", 0.1674, 0.6664, 0.0555], ["Ga", 0.3325, 0.9999, 0.0576], ["Ga", 0.1669, 0.1665, 0.0555], ["Ga", 0.3325, 0.4988, 0.0559], ["Ga", 0.4992, 0.8301, 0.0566], ["Ga", 0.5, 0.3323, 0.0565], ["Ga", 0.6662, 0.6656, 0.0568], ["Ga", 0.8334, 0.9997, 0.0558], ["Ga", 0.669, 0.1687, 0.057], ["Ga", 0.8327, 0.4991, 0.0567], ["Ga", 0.0013, 0.8336, 0.0557], ["Ga", 0.0007, 0.3327, 0.0549], ["N", 0.0, 0.5, 0.0697], ["N", 0.1667, 0.8333, 0.0697], ["N", 0.0, 0.0, 0.0697], ["N", 0.1667, 0.3333, 0.0697], ["N", 0.3333, 0.6667, 0.0697], ["N", 0.3333, 0.1667, 0.0697], ["N", 0.5, 0.5, 0.0697], ["N", 0.6667, 0.8333, 0.0697], ["N", 0.5, 0.0, 0.0697], ["N", 0.6667, 0.3333, 0.0697], ["N", 0.8333, 0.6667, 0.0697], ["N", 0.8333, 0.1667, 0.0697], ["Ga", 0.0, 0.5, 0.1119], ["Ga", 0.1667, 0.8333, 0.1119], ["Ga", 0.0, 0.0, 0.1119], ["Ga", 0.1667, 0.3333, 0.1119], ["Ga", 0.3333, 0.6667, 0.1119], ["Ga", 0.3333, 0.1667, 0.1119], ["Ga", 0.5, 0.5, 0.1119], ["Ga", 0.6667, 0.8333, 0.1119], ["Ga", 0.5, 0.0, 0.1119], ["Ga", 0.6667, 0.3333, 0.1119], ["Ga", 0.8333, 0.6667, 0.1119], ["Ga", 0.8333, 0.1667, 0.1119], ["N", 0.1667, 0.6667, 0.1257], ["N", 0.3333, 1.0, 0.1257], ["N", 0.1667, 0.1667, 0.1257], ["N", 0.3333, 0.5, 0.1257], ["N", 0.5, 0.8333, 0.1257], ["N", 0.5, 0.3333, 0.1257], ["N", 0.6667, 0.6667, 0.1257], ["N", 0.8333, 1.0, 0.1257], ["N", 0.6667, 0.1667, 0.1257], ["N", 0.8333, 0.5, 0.1257], ["N", 0.0, 0.8333, 0.1257], ["N", 1.0, 0.3333, 0.1257], ["Ga", 0.1667, 0.6667, 0.1678], ["Ga", 0.3333, 1.0, 0.1678], ["Ga", 0.1667, 0.1667, 0.1678], ["Ga", 0.3333, 0.5, 0.1678], ["Ga", 0.5, 0.8333, 0.1678], ["Ga", 0.5, 0.3333, 0.1678], ["Ga", 0.6667, 0.6667, 0.1678], ["Ga", 0.8333, 1.0, 0.1678], ["Ga", 0.6667, 0.1667, 0.1678], ["Ga", 0.8333, 0.5, 0.1678], ["Ga", 0.0, 0.8333, 0.1678], ["Ga", 1.0, 0.3333, 0.1678], ["N", 0.0, 0.5, 0.1816], ["N", 0.1667, 0.8333, 0.1816], ["N", 0.0, 0.0, 0.1816], ["N", 0.1667, 0.3333, 0.1816], ["N", 0.3333, 0.6667, 0.1816], ["N", 0.3333, 0.1667, 0.1816], ["N", 0.5, 0.5, 0.1816], ["N", 0.6667, 0.8333, 0.1816], ["N", 0.5, 0.0, 0.1816], ["N", 0.6667, 0.3333, 0.1816], ["N", 0.8333, 0.6667, 0.1816], ["N", 0.8333, 0.1667, 0.1816], ["Ga", 0.0, 0.5, 0.2237], ["Ga", 0.1667, 0.8333, 0.2237], ["Ga", 0.0, 0.0, 0.2237], ["Ga", 0.1667, 0.3333, 0.2237], ["Ga", 0.3333, 0.6667, 0.2237], ["Ga", 0.3333, 0.1667, 0.2237], ["Ga", 0.5, 0.5, 0.2237], ["Ga", 0.6667, 0.8333, 0.2237], ["Ga", 0.5, 0.0, 0.2237], ["Ga", 0.6667, 0.3333, 0.2237], ["Ga", 0.8333, 0.6667, 0.2237], ["Ga", 0.8333, 0.1667, 0.2237], ["N", 0.1667, 0.6667, 0.2375], ["N", 0.3333, 1.0, 0.2375], ["N", 0.1667, 0.1667, 0.2375], ["N", 0.3333, 0.5, 0.2375], ["N", 0.5, 0.8333, 0.2375], ["N", 0.5, 0.3333, 0.2375], ["N", 0.6667, 0.6667, 0.2375], ["N", 0.8333, 1.0, 0.2375], ["N", 0.6667, 0.1667, 0.2375], ["N", 0.8333, 0.5, 0.2375], ["N", 0.0, 0.8333, 0.2375], ["N", 1.0, 0.3333, 0.2375], ["H", 0.3333, 1.0, 0.2595], ["H", 0.1667, 0.1667, 0.2595], ["H", 0.3333, 0.5, 0.2595], ["H", 0.5, 0.8333, 0.2595], ["H", 0.6667, 0.6667, 0.2595], ["H", 0.6667, 0.1667, 0.2595], ["H", 0.8333, 0.5, 0.2595], ["H", 0.0, 0.8333, 0.2595], ["H", 1.0, 0.3333, 0.2595], ["O", 0.8183, 0.1513, 0.9593], ["Si", 0.404, 0.4657, 0.724], ["O", 0.6647, 0.6564, 0.9128], ["O", 0.9547, 0.5153, 0.9602], ["O", 0.2352, 0.1793, 0.8719], ["O", 0.0508, 0.4269, 0.8319], ["O", 0.3337, 0.6203, 0.9579], ["La", 0.4647, 0.2026, 0.7517], ["La", 0.5365, 0.4633, 0.8785], ["O", 0.6069, 0.9756, 0.688], ["La", 0.9195, 0.7511, 0.8835], ["Si", 0.0575, 0.3417, 0.8035], ["La", 0.8467, 0.3638, 0.8642], ["O", 0.9964, 0.9892, 0.9606], ["O", 0.878, 0.9768, 0.7481], ["N", 0.72, 0.2785, 0.7562], ["O", 0.5486, 0.5039, 0.7044], ["O", 0.7987, 0.1533, 0.6457], ["O", 0.1527, 0.447, 0.777], ["O", 0.5204, 0.0198, 0.6415], ["O", 0.1407, 0.9688, 0.7011], ["La", 0.4071, 0.8037, 0.764], ["O", 0.3989, 0.5224, 0.8502], ["La", 0.9507, 0.4621, 0.7497], ["N", 0.4967, 0.4819, 0.9581], ["O", 0.5493, 0.399, 0.8177], ["N", 0.7074, 0.2643, 0.8174], ["Si", 0.3366, 0.4787, 0.9449], ["La", 0.7578, 0.0897, 0.7291], ["O", 0.3865, 0.7133, 0.8098], ["La", 0.0803, 0.4033, 0.6798], ["N", 0.9283, 0.2039, 0.8909], ["Si", 0.8099, 0.498, 0.9456], ["O", 0.5233, 0.0032, 0.968], ["N", 0.4357, 0.9738, 0.9175], ["O", 0.45, 0.6369, 0.7301], ["N", 0.1927, 0.3306, 0.9565], ["La", 0.66, 0.9789, 0.9295], ["Si", 0.8694, 0.0418, 0.8761], ["La", 0.5211, 0.7654, 0.8509], ["La", 0.1539, 0.0573, 0.822], ["N", 0.175, 0.8293, 0.6463], ["N", 0.2551, 0.3705, 0.7047], ["O", 0.7124, 0.6768, 0.852], ["O", 0.1797, 0.6612, 0.6894], ["O", 0.4088, 0.1189, 0.8232], ["O", 0.7914, 0.6346, 0.9596], ["Si", 0.5593, 0.2603, 0.8281], ["Si", 0.7323, 0.1927, 0.7868], ["O", 0.1422, 0.3058, 0.6431], ["O", 0.3361, 0.782, 0.8686], ["La", 0.3597, 0.9747, 0.6863], ["O", 0.954, 0.8405, 0.796], ["O", 0.008, 0.9902, 0.6454], ["O", 0.1626, 0.2835, 0.814], ["La", 0.2315, 0.7236, 0.9153], ["Si", 0.3939, 0.0036, 0.9506], ["La", 0.3568, 0.0411, 0.8758], ["La", 0.1026, 0.8693, 0.7517], ["O", 0.6512, 0.7802, 0.9611], ["O", 0.0379, 0.538, 0.6425], ["O", 0.4608, 0.2928, 0.9139], ["O", 0.358, 0.9542, 0.7376], ["Si", 0.6508, 0.6449, 0.9468], ["N", 0.6337, 0.0119, 0.7788], ["O", 0.7418, 0.7871, 0.6943], ["La", 0.1377, 0.0802, 0.9257], ["O", 0.165, 0.7271, 0.7777], ["O", 0.2456, 0.8648, 0.962], ["O", 0.3444, 0.4886, 0.9101], ["N", 0.9621, 0.2968, 0.7213], ["O", 0.5852, 0.2803, 0.8636], ["La", 0.9461, 0.7965, 0.6735], ["O", 0.6953, 0.9596, 0.8779], ["O", 0.3848, 0.1924, 0.643], ["N", 0.665, 0.3544, 0.9586], ["La", 0.783, 0.615, 0.812], ["N", 0.9064, 0.2224, 0.7882], ["La", 0.7194, 0.6999, 0.7383], ["O", 0.792, 0.6042, 0.6442], ["La", 0.1256, 0.2356, 0.7486], ["O", 0.147, 0.8788, 0.8476], ["O", 0.0837, 0.4989, 0.8957], ["La", 0.404, 0.4987, 0.7978], ["O", 0.6412, 0.6978, 0.7883], ["La", 0.5861, 0.3879, 0.6669], ["Si", 0.5007, 0.3124, 0.9471], ["O", 0.9213, 0.0355, 0.8433], ["O", 0.6538, 0.8726, 0.6415], ["La", 0.5176, 0.6865, 0.6759], ["O", 0.4653, 0.205, 0.7005], ["N", 0.3984, 0.3834, 0.7548], ["O", 0.4916, 0.5057, 0.6446], ["O", 0.8989, 0.6522, 0.7333], ["La", 0.2053, 0.1715, 0.6707], ["La", 0.177, 0.36, 0.8688], ["La", 0.9959, 0.337, 0.9343], ["O", 0.9192, 0.9558, 0.8975], ["La", 0.8121, 0.9559, 0.7962], ["O", 0.8245, 0.5105, 0.9112], ["La", 0.167, 0.6965, 0.8286], ["Si", 0.6541, 0.0117, 0.6545], ["N", 0.3776, 0.1505, 0.9611], ["Si", 0.1776, 0.6835, 0.6547], ["O", 0.1366, 0.8744, 0.9069], ["O", 0.3171, 0.6746, 0.643], ["O", 0.2121, 0.0925, 0.7705], ["O", 0.9207, 0.5885, 0.8475]]}, "structure_after_r2scan": {"lattice_angstrom": [[9.567, 5.524, 0.0], [-9.567, 5.524, 0.0], [0.0, 0.0, 46.434]], "sites_fractional": [["Ga", 0.0058, 0.5074, 0.6032], ["Ga", 0.1655, 0.8388, 0.6059], ["Ga", 1.0, 0.9997, 0.6064], ["Ga", 0.1641, 0.3325, 0.6049], ["Ga", 0.3316, 0.6697, 0.6025], ["Ga", 0.3387, 0.171, 0.6048], ["Ga", 0.4978, 0.5071, 0.6053], ["Ga", 0.6674, 0.8408, 0.6025], ["Ga", 0.4943, 0.0006, 0.602], ["Ga", 0.6686, 0.3351, 0.595], ["Ga", 0.8268, 0.6605, 0.6064], ["Ga", 0.8345, 0.1697, 0.6057], ["N", 0.1678, 0.673, 0.5889], ["N", 0.3314, 0.0039, 0.5898], ["N", 0.1688, 0.1669, 0.5911], ["N", 0.3301, 0.5006, 0.5905], ["N", 0.4983, 0.8356, 0.589], ["N", 0.5033, 0.3416, 0.5901], ["N", 0.666, 0.6715, 0.591], ["N", 0.8372, 0.0064, 0.5907], ["N", 0.6672, 0.1668, 0.5893], ["N", 0.8367, 0.5019, 0.5895], ["N", 0.9939, 0.8298, 0.5915], ["N", 0.9972, 0.3352, 0.591], ["Ga", 0.1673, 0.6685, 0.548], ["Ga", 0.3319, 0.9998, 0.5483], ["Ga", 0.1663, 0.1661, 0.5492], ["Ga", 0.3324, 0.4997, 0.5486], ["Ga", 0.4994, 0.8329, 0.5477], ["Ga", 0.4977, 0.3342, 0.5476], ["Ga", 0.667, 0.6673, 0.5489], ["Ga", 0.8351, 0.0012, 0.5488], ["Ga", 0.6673, 0.1646, 0.5472], ["Ga", 0.8366, 0.5032, 0.5474], ["Ga", 0.9994, 0.833, 0.5495], ["Ga", 0.9996, 0.3333, 0.5488], ["N", 0.0, 0.5, 0.5345], ["N", 0.1667, 0.8333, 0.5345], ["N", 0.0, 0.0, 0.5345], ["N", 0.1667, 0.3333, 0.5345], ["N", 0.3333, 0.6667, 0.5345], ["N", 0.3333, 0.1667, 0.5345], ["N", 0.5, 0.5, 0.5345], ["N", 0.6667, 0.8333, 0.5345], ["N", 0.5, 0.0, 0.5345], ["N", 0.6667, 0.3333, 0.5345], ["N", 0.8333, 0.6667, 0.5345], ["N", 0.8333, 0.1667, 0.5345], ["Ga", 0.0, 0.5, 0.4924], ["Ga", 0.1667, 0.8333, 0.4924], ["Ga", 0.0, 0.0, 0.4924], ["Ga", 0.1667, 0.3333, 0.4924], ["Ga", 0.3333, 0.6667, 0.4924], ["Ga", 0.3333, 0.1667, 0.4924], ["Ga", 0.5, 0.5, 0.4924], ["Ga", 0.6667, 0.8333, 0.4924], ["Ga", 0.5, 0.0, 0.4924], ["Ga", 0.6667, 0.3333, 0.4924], ["Ga", 0.8333, 0.6667, 0.4924], ["Ga", 0.8333, 0.1667, 0.4924], ["N", 0.1667, 0.6667, 0.4786], ["N", 0.3333, 1.0, 0.4786], ["N", 0.1667, 0.1667, 0.4786], ["N", 0.3333, 0.5, 0.4786], ["N", 0.5, 0.8333, 0.4786], ["N", 0.5, 0.3333, 0.4786], ["N", 0.6667, 0.6667, 0.4786], ["N", 0.8333, 1.0, 0.4786], ["N", 0.6667, 0.1667, 0.4786], ["N", 0.8333, 0.5, 0.4786], ["N", 0.0, 0.8333, 0.4786], ["N", 1.0, 0.3333, 0.4786], ["Ga", 0.1667, 0.6667, 0.4364], ["Ga", 0.3333, 1.0, 0.4364], ["Ga", 0.1667, 0.1667, 0.4364], ["Ga", 0.3333, 0.5, 0.4364], ["Ga", 0.5, 0.8333, 0.4364], ["Ga", 0.5, 0.3333, 0.4364], ["Ga", 0.6667, 0.6667, 0.4364], ["Ga", 0.8333, 1.0, 0.4364], ["Ga", 0.6667, 0.1667, 0.4364], ["Ga", 0.8333, 0.5, 0.4364], ["Ga", 0.0, 0.8333, 0.4364], ["Ga", 1.0, 0.3333, 0.4364], ["N", 0.0, 0.5, 0.4227], ["N", 0.1667, 0.8333, 0.4227], ["N", 0.0, 0.0, 0.4227], ["N", 0.1667, 0.3333, 0.4227], ["N", 0.3333, 0.6667, 0.4227], ["N", 0.3333, 0.1667, 0.4227], ["N", 0.5, 0.5, 0.4227], ["N", 0.6667, 0.8333, 0.4227], ["N", 0.5, 0.0, 0.4227], ["N", 0.6667, 0.3333, 0.4227], ["N", 0.8333, 0.6667, 0.4227], ["N", 0.8333, 0.1667, 0.4227], ["Ga", 0.0, 0.5, 0.3805], ["Ga", 0.1667, 0.8333, 0.3805], ["Ga", 0.0, 0.0, 0.3805], ["Ga", 0.1667, 0.3333, 0.3805], ["Ga", 0.3333, 0.6667, 0.3805], ["Ga", 0.3333, 0.1667, 0.3805], ["Ga", 0.5, 0.5, 0.3805], ["Ga", 0.6667, 0.8333, 0.3805], ["Ga", 0.5, 0.0, 0.3805], ["Ga", 0.6667, 0.3333, 0.3805], ["Ga", 0.8333, 0.6667, 0.3805], ["Ga", 0.8333, 0.1667, 0.3805], ["N", 0.1667, 0.6667, 0.3667], ["N", 0.3333, 1.0, 0.3667], ["N", 0.1667, 0.1667, 0.3667], ["N", 0.3333, 0.5, 0.3667], ["N", 0.5, 0.8333, 0.3667], ["N", 0.5, 0.3333, 0.3667], ["N", 0.6667, 0.6667, 0.3667], ["N", 0.8333, 1.0, 0.3667], ["N", 0.6667, 0.1667, 0.3667], ["N", 0.8333, 0.5, 0.3667], ["N", 0.0, 0.8333, 0.3667], ["N", 1.0, 0.3333, 0.3667], ["H", 0.3333, 1.0, 0.3448], ["H", 0.1667, 0.1667, 0.3448], ["H", 0.3333, 0.5, 0.3448], ["H", 0.5, 0.8333, 0.3448], ["H", 0.6667, 0.6667, 0.3448], ["H", 0.6667, 0.1667, 0.3448], ["H", 0.8333, 0.5, 0.3448], ["H", 0.0, 0.8333, 0.3448], ["H", 1.0, 0.3333, 0.3448], ["Ga", 0.9947, 0.5016, 0.0008], ["Ga", 0.1767, 0.8368, 0.9993], ["Ga", 0.9994, 0.9976, 0.9986], ["Ga", 0.1691, 0.3276, 0.9973], ["Ga", 0.333, 0.6595, 0.9983], ["Ga", 0.3341, 0.1607, 0.0008], ["Ga", 0.4974, 0.4943, 0.0016], ["Ga", 0.6655, 0.828, 0.001], ["Ga", 0.5046, 0.9996, 0.0063], ["Ga", 0.6645, 0.3302, 0.9998], ["Ga", 0.8331, 0.666, 0.0024], ["Ga", 0.8306, 0.1635, 0.9987], ["N", 0.1679, 0.6643, 0.0123], ["N", 0.3348, 0.9981, 0.0165], ["N", 0.1669, 0.163, 0.0136], ["N", 0.3322, 0.496, 0.0141], ["N", 0.4978, 0.8246, 0.0143], ["N", 0.4994, 0.3305, 0.0148], ["N", 0.6657, 0.6626, 0.0147], ["N", 0.831, 0.9969, 0.0134], ["N", 0.6725, 0.1714, 0.0154], ["N", 0.8297, 0.4985, 0.0149], ["N", 0.0039, 0.8302, 0.0128], ["N", 0.0012, 0.334, 0.0116], ["Ga", 0.1675, 0.6668, 0.0552], ["Ga", 0.3325, 0.0002, 0.0572], ["Ga", 0.1669, 0.1668, 0.0553], ["Ga", 0.3325, 0.4991, 0.0557], ["Ga", 0.4992, 0.8305, 0.0563], ["Ga", 0.4999, 0.3327, 0.0562], ["Ga", 0.6662, 0.6659, 0.0565], ["Ga", 0.8334, 0.0002, 0.0555], ["Ga", 0.6691, 0.1691, 0.0567], ["Ga", 0.8324, 0.4993, 0.0565], ["Ga", 0.0014, 0.8338, 0.0554], ["Ga", 0.0007, 0.3332, 0.0547], ["N", 0.0, 0.5, 0.0697], ["N", 0.1667, 0.8333, 0.0697], ["N", 0.0, 0.0, 0.0697], ["N", 0.1667, 0.3333, 0.0697], ["N", 0.3333, 0.6667, 0.0697], ["N", 0.3333, 0.1667, 0.0697], ["N", 0.5, 0.5, 0.0697], ["N", 0.6667, 0.8333, 0.0697], ["N", 0.5, 0.0, 0.0697], ["N", 0.6667, 0.3333, 0.0697], ["N", 0.8333, 0.6667, 0.0697], ["N", 0.8333, 0.1667, 0.0697], ["Ga", 0.0, 0.5, 0.1119], ["Ga", 0.1667, 0.8333, 0.1119], ["Ga", 0.0, 0.0, 0.1119], ["Ga", 0.1667, 0.3333, 0.1119], ["Ga", 0.3333, 0.6667, 0.1119], ["Ga", 0.3333, 0.1667, 0.1119], ["Ga", 0.5, 0.5, 0.1119], ["Ga", 0.6667, 0.8333, 0.1119], ["Ga", 0.5, 0.0, 0.1119], ["Ga", 0.6667, 0.3333, 0.1119], ["Ga", 0.8333, 0.6667, 0.1119], ["Ga", 0.8333, 0.1667, 0.1119], ["N", 0.1667, 0.6667, 0.1257], ["N", 0.3333, 1.0, 0.1257], ["N", 0.1667, 0.1667, 0.1257], ["N", 0.3333, 0.5, 0.1257], ["N", 0.5, 0.8333, 0.1257], ["N", 0.5, 0.3333, 0.1257], ["N", 0.6667, 0.6667, 0.1257], ["N", 0.8333, 1.0, 0.1257], ["N", 0.6667, 0.1667, 0.1257], ["N", 0.8333, 0.5, 0.1257], ["N", 0.0, 0.8333, 0.1257], ["N", 1.0, 0.3333, 0.1257], ["Ga", 0.1667, 0.6667, 0.1678], ["Ga", 0.3333, 1.0, 0.1678], ["Ga", 0.1667, 0.1667, 0.1678], ["Ga", 0.3333, 0.5, 0.1678], ["Ga", 0.5, 0.8333, 0.1678], ["Ga", 0.5, 0.3333, 0.1678], ["Ga", 0.6667, 0.6667, 0.1678], ["Ga", 0.8333, 1.0, 0.1678], ["Ga", 0.6667, 0.1667, 0.1678], ["Ga", 0.8333, 0.5, 0.1678], ["Ga", 0.0, 0.8333, 0.1678], ["Ga", 1.0, 0.3333, 0.1678], ["N", 0.0, 0.5, 0.1816], ["N", 0.1667, 0.8333, 0.1816], ["N", 0.0, 0.0, 0.1816], ["N", 0.1667, 0.3333, 0.1816], ["N", 0.3333, 0.6667, 0.1816], ["N", 0.3333, 0.1667, 0.1816], ["N", 0.5, 0.5, 0.1816], ["N", 0.6667, 0.8333, 0.1816], ["N", 0.5, 0.0, 0.1816], ["N", 0.6667, 0.3333, 0.1816], ["N", 0.8333, 0.6667, 0.1816], ["N", 0.8333, 0.1667, 0.1816], ["Ga", 0.0, 0.5, 0.2237], ["Ga", 0.1667, 0.8333, 0.2237], ["Ga", 0.0, 0.0, 0.2237], ["Ga", 0.1667, 0.3333, 0.2237], ["Ga", 0.3333, 0.6667, 0.2237], ["Ga", 0.3333, 0.1667, 0.2237], ["Ga", 0.5, 0.5, 0.2237], ["Ga", 0.6667, 0.8333, 0.2237], ["Ga", 0.5, 0.0, 0.2237], ["Ga", 0.6667, 0.3333, 0.2237], ["Ga", 0.8333, 0.6667, 0.2237], ["Ga", 0.8333, 0.1667, 0.2237], ["N", 0.1667, 0.6667, 0.2375], ["N", 0.3333, 1.0, 0.2375], ["N", 0.1667, 0.1667, 0.2375], ["N", 0.3333, 0.5, 0.2375], ["N", 0.5, 0.8333, 0.2375], ["N", 0.5, 0.3333, 0.2375], ["N", 0.6667, 0.6667, 0.2375], ["N", 0.8333, 1.0, 0.2375], ["N", 0.6667, 0.1667, 0.2375], ["N", 0.8333, 0.5, 0.2375], ["N", 0.0, 0.8333, 0.2375], ["N", 1.0, 0.3333, 0.2375], ["H", 0.3333, 1.0, 0.2595], ["H", 0.1667, 0.1667, 0.2595], ["H", 0.3333, 0.5, 0.2595], ["H", 0.5, 0.8333, 0.2595], ["H", 0.6667, 0.6667, 0.2595], ["H", 0.6667, 0.1667, 0.2595], ["H", 0.8333, 0.5, 0.2595], ["H", 0.0, 0.8333, 0.2595], ["H", 1.0, 0.3333, 0.2595], ["O", 0.8229, 0.1625, 0.9593], ["Si", 0.3994, 0.4725, 0.7248], ["O", 0.6643, 0.6609, 0.9131], ["O", 0.9535, 0.522, 0.9609], ["O", 0.2306, 0.1914, 0.8722], ["O", 0.0406, 0.4372, 0.8315], ["O", 0.331, 0.6235, 0.9582], ["La", 0.4549, 0.2081, 0.7529], ["La", 0.526, 0.4726, 0.8779], ["O", 0.6009, 0.975, 0.6877], ["La", 0.9112, 0.759, 0.8841], ["Si", 0.0496, 0.3546, 0.803], ["La", 0.8391, 0.3757, 0.8643], ["O", 0.997, 0.9891, 0.9605], ["O", 0.8625, 0.9881, 0.7472], ["N", 0.7129, 0.2953, 0.7564], ["O", 0.5433, 0.5099, 0.7053], ["O", 0.7944, 0.1533, 0.6455], ["O", 0.1459, 0.4608, 0.7767], ["O", 0.517, 0.0208, 0.6412], ["O", 0.1369, 0.9749, 0.7008], ["La", 0.4015, 0.8134, 0.7645], ["O", 0.3889, 0.5346, 0.8503], ["La", 0.9425, 0.4731, 0.7499], ["N", 0.4958, 0.4883, 0.9582], ["O", 0.542, 0.4146, 0.8192], ["N", 0.7018, 0.2806, 0.8175], ["Si", 0.334, 0.4823, 0.9451], ["La", 0.7457, 0.105, 0.729], ["O", 0.3762, 0.7244, 0.81], ["La", 0.0821, 0.4127, 0.6808], ["N", 0.9213, 0.2132, 0.8918], ["Si", 0.8087, 0.5034, 0.9459], ["O", 0.5232, 0.0103, 0.9677], ["N", 0.4376, 0.9858, 0.917], ["O", 0.4451, 0.6441, 0.7301], ["N", 0.1914, 0.3339, 0.9568], ["La", 0.6623, 0.9916, 0.9286], ["Si", 0.8656, 0.0534, 0.8761], ["La", 0.5178, 0.7798, 0.8495], ["La", 0.1448, 0.0672, 0.8215], ["N", 0.1752, 0.8336, 0.646], ["N", 0.2515, 0.3758, 0.705], ["O", 0.7049, 0.6927, 0.8525], ["O", 0.1868, 0.6711, 0.6889], ["O", 0.4031, 0.1355, 0.8219], ["O", 0.7892, 0.6388, 0.9601], ["Si", 0.5536, 0.2751, 0.8282], ["Si", 0.725, 0.2084, 0.7869], ["O", 0.1366, 0.3089, 0.6432], ["O", 0.3335, 0.7999, 0.868], ["La", 0.3565, 0.9792, 0.6864], ["O", 0.9399, 0.8496, 0.7942], ["O", 0.0044, 0.9897, 0.6454], ["O", 0.1534, 0.2942, 0.8132], ["La", 0.229, 0.7347, 0.9142], ["Si", 0.3939, 0.0112, 0.9502], ["La", 0.3536, 0.0496, 0.8748], ["La", 0.0974, 0.8781, 0.7515], ["O", 0.651, 0.7862, 0.9611], ["O", 0.0389, 0.5426, 0.6424], ["O", 0.4612, 0.3022, 0.9139], ["O", 0.3523, 0.9611, 0.7372], ["Si", 0.6491, 0.65, 0.9469], ["N", 0.6239, 0.0278, 0.7791], ["O", 0.7372, 0.7875, 0.6932], ["La", 0.1358, 0.0907, 0.9248], ["O", 0.1582, 0.74, 0.7784], ["O", 0.2469, 0.8701, 0.9618], ["O", 0.3381, 0.4916, 0.9105], ["N", 0.9521, 0.3079, 0.7207], ["O", 0.5767, 0.2897, 0.8637], ["La", 0.9421, 0.7943, 0.6752], ["O", 0.6914, 0.9705, 0.8777], ["O", 0.38, 0.1952, 0.6434], ["N", 0.6638, 0.359, 0.9587], ["La", 0.7747, 0.6298, 0.8125], ["N", 0.8986, 0.2376, 0.7875], ["La", 0.7169, 0.7172, 0.7389], ["O", 0.7917, 0.6029, 0.6441], ["La", 0.1155, 0.2448, 0.749], ["O", 0.1399, 0.8909, 0.8469], ["O", 0.0828, 0.5125, 0.8946], ["La", 0.3956, 0.51, 0.7977], ["O", 0.6294, 0.7154, 0.789], ["La", 0.5833, 0.3945, 0.6689], ["Si", 0.4995, 0.3177, 0.9469], ["O", 0.919, 0.0522, 0.8434], ["O", 0.6501, 0.8735, 0.6412], ["La", 0.5122, 0.6901, 0.6765], ["O", 0.4639, 0.2106, 0.7009], ["N", 0.3943, 0.392, 0.7557], ["O", 0.4904, 0.5119, 0.6445], ["O", 0.8969, 0.6717, 0.7295], ["La", 0.1984, 0.1741, 0.6714], ["La", 0.1681, 0.3675, 0.8676], ["La", 0.999, 0.3514, 0.9333], ["O", 0.9148, 0.9664, 0.8973], ["La", 0.8026, 0.9715, 0.7957], ["O", 0.826, 0.5176, 0.9118], ["La", 0.159, 0.7052, 0.8287], ["Si", 0.6498, 0.0117, 0.6544], ["N", 0.3759, 0.1564, 0.9609], ["Si", 0.1795, 0.689, 0.6543], ["O", 0.1346, 0.8852, 0.9067], ["O", 0.3172, 0.6778, 0.6423], ["O", 0.199, 0.1007, 0.7702], ["O", 0.9094, 0.5995, 0.8482]]}, "definitions": "The barrier for holes is the channel's valence edge less the insulator's, and that for electrons is the insulator's conduction edge less the channel's. By our own rule, the glass's valence edge passes over one filled level for every 20 anions, which in oxides usually puts it 0.2 to 0.7 eV under the highest, and with nitrogen can put it further. Its conduction edge passes over up to as many empty levels that are spread over fewer than ten atoms.", "run_times": ["r²SCAN and HSE06 on the channel's crystal (4 atoms): 11 s on 16 vCPUs (Intel Xeon).", "melt, quench and vibrations of the glass with PET-MAD, 6 runs (100 atoms): 1,238 to 1,759 s each on 4 vCPUs (AMD EPYC).", "r²SCAN relaxation of the glass in the DFT code, 6 runs (100 atoms): 263 to 801 s each on 16 vCPUs (Intel Xeon).", "levels of the glass in the DFT code, once with HSE06 and twice with dielectric-dependent PBE0, 6 runs (100 atoms): 248 to 489 s each on 16 vCPUs (AMD EPYC, Intel Xeon).", "melt and quench of the insulator on the channel with PET-MAD, 10 runs (276 atoms): 1,114 to 1,629 s each on 16 vCPUs (AMD EPYC).", "r²SCAN relaxation of the stack in the DFT code, 10 runs (366 atoms): 523 to 2,220 s each on 16 vCPUs (Intel Xeon)."]}